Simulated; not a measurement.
{"formula": "SrAs2", "space_group": "P2_1/m", "property": "optical response and colour of a metal", "method": {"name": "r²SCAN+rVV10", "program": "dft", "known_error": "In our tests on 21 metals, its reflectance near 633 nm missed the measured one by 4 percentage points in the median, but by 19 to 28 in copper, TiN and AuAl₂, and in an earlier test by 38 in VN."}, "notes": ["The spectrum is that of independent particles, without local fields or spin–orbit coupling. The free electrons' damping isn't calculated, but taken as 0.1 eV. The transitions between bands are smeared by 0.1 eV, and their lifetimes, which would smooth peaks and dips, are left out.", "A reflectance is a flat surface's at normal incidence, and the colour is that of its mirror reflection in daylight. They and ε are means over polarisations. The film is free-standing and has that mean ε, and the sunlight is AM1.5G. The sphere is far smaller than the wavelength, and a value for a range is a mean over photon energy. The dip is the lowest clear local minimum from 390 to 750 nm, and its place is only rough."], "caution": "The crystal's structure or ground state is in some doubt; see the notes after the results.", "values": {"unscreened_plasma_energy_of_free_electrons_eV": null, "polarisation_of_plasmon_and_onset": "none, as they are those of the mean ε", "lowest_plasmon_eV": null, "interband_onset_eV": null, "reflectance_percent": {"450 nm": 36, "550 nm": 35, "633 nm": 38, "650 nm": 39}, "permittivity_at_633_nm": {"ε1": 9.9, "ε2": 11}, "dip_in_reflectance": {"wavelength_nm": 510, "reflectance_percent": 34}, "interband_ε2": {"0.5 eV": 9.0, "0.75 eV": 7.0, "1 eV": 5.9, "1.25 eV": 6.0, "1.5 eV": 9.7, "2 eV": 11, "3 eV": 11, "5 eV": 9.8}, "colour_CIELAB": {"L*": 66, "a*": 3, "b*": -1, "C*": 3}, "sunlight_absorbed_by_an_opaque_piece_percent": 63, "daylight_through_a_10_nm_film_percent": 39, "width_of_hyperbolic_range_eV": 0.0, "absorption_of_a_small_sphere_in_water_um2_per_um3": {"400 to 700 nm": 9.3, "700 to 1350 nm": 2.9}, "mean_interband_ε2_from_800_to_2500_nm": 7.1}, "structure": {"cell": {"a": 4.618, "b": 3.849, "c": 8.712, "beta": 98.99}, "sites": [["Sr", "2e", 0.0999, 0.25, 0.2227], ["As", "2e", 0.4412, 0.25, 0.9057], ["As", "2e", 0.6645, 0.25, 0.4794]], "relaxed_in": "r²SCAN+rVV10", "starting_structure": "a calculated one, made by putting other elements into a structure from the Materials Project or the Crystallography Open Database and relaxing it with the learned potential PET-OMat"}, "ground_state": {"method": "r²SCAN+rVV10", "program": "dft", "energy_above_hull_meV_per_atom": 23, "magnetic_order": "none"}, "notes_on_the_results": {"notes": ["In this method it is a semimetal, whose few free carriers depend on how the Fermi level is smeared. Their plasma energy comes out about 0.8 eV (1.0 along b, 0.7 along c and 0.6 perpendicular to the bc plane), which is too rough to count as a value, and the plasmon gets none either.", "Up to 8 eV, the mean ε₂ of the transitions between bands has local peaks of 11 at 1.8 eV and 15 at 3.6 eV. It is already over 1 at 0.3 eV, the lowest energy that is looked at, so no onset is given.", "At 633 nm, by axis, ε is 5.4 + 10i at 15° from c, 11 + 5.9i at 24° from a and 14 + 17i along b. Depending on the polarisation, the reflectance runs from 32 to 46%, a contrast of 14 points.", "The absorption of a small sphere of it in water has no strong, clear peak between 0.5 and 5 eV, but rises to 44 μm² per μm³ by 5 eV. The sphere's plasmon needs ε₁ near −3.5 and a small ε₂.", "From 3.79 eV to 5.89 eV, ε₁ is negative for one polarisation and positive for another. But to count as hyperbolic it has to be larger in size than ε₂ in both, and no such range is 0.05 eV wide. Within that stretch it comes nearest at 4.40 eV, where ε is −5.8 + 12i along b and 5.1 + 7.7i at 33° from a.", "The remaining notes are on the crystal's structure and ground state.", "The ground state's bands, in r²SCAN+rVV10, touch or overlap only slightly, and that functional can close a real gap."]}, "run_times": {"this_property": ["r²SCAN+rVV10 single point with independent-particle optics (6 atoms, 392 k-points, 196-point k-mesh for the optics, 93 bands, k·p interpolation between the k-points): 72 s on 4 vCPUs (AMD EPYC)."]}}